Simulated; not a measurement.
{"subject": "Segregation of P to the coincidence interface of Cu(111) with N-terminated WC-type TaN(0001)", "series": ["Guests at the coincidence interface of Cu(111) with N-terminated WC-type TaN(0001), in which the guest changes", "P at the interfaces of Cu (fcc), in which the other material or the faces that meet changes"], "method": "Plane-wave PAW r²SCAN, at a cutoff of 510 eV, with no spin–orbit coupling, zero-point energy or entropy. The periodic cell has 147 sites and one guest for every 0.66 nm² of the interface, 8.8 Å from its images. Its size is fixed, and its second interface, whose atoms are held, is 14.0 Å away across the Cu. The learned potential PET-MAD proposed forms at the interface from 50 starts. r²SCAN relaxed 5 of those forms, mostly the likeliest to be lowest. The perfect crystal, in a cell of 108 sites, was searched likewise. The starts had the guest both on sites and in holes, and an atom that it replaces goes to the perfect crystal. A guest beside a vacancy wasn't tried, and a large one may lie lower there. Nor was it tried on the sites of the TaN or inside that, where it may lie lower. Relaxations ran to 0.015 eV/Å, looser than the program's default, on 6 k-points with a Gaussian smearing of 0.25 eV. Each energy is a single point on 35 k-points, at a smearing of 0.15 eV, with a search for lower electronic states, extrapolated to no smearing. In those the program solves a few k-points and interpolates to the rest, which isn't its default, and the search's trials take a coarser mesh. The other cells' meshes are about as dense. The other methods are such single points on r²SCAN's lowest structures, scaled to their own volume of Cu: PBEsol (480 eV, lengths × 0.9964) and RPBE (480 eV, lengths × 1.0269). Neighbours are an element's atoms up to 1.25 times as far as its nearest. A segregation energy is a form's energy less that of the guest's lowest form in the perfect crystal, so a negative one means that the interface binds it. Whether the guest would dissolve or precipitate isn't tested.", "known_errors": "In our tests on 6 cases at interfaces, twice the area moved the lowest segregation energy by 0.04 eV on average (8% of the mean size, and at most 0.11 eV), and the change in the work of separation by 0.07 eV on average (8% of the mean size, and at most 0.18 eV). Harder searches on other potentials found a form over 0.05 eV lower, in the bulk or at the interface, in none of 20 random cases, and on the faces in 4 of 20. None of those tests had a compound wire or SiO2. ", "lab_check": "Too few measurements could be compared to pass or fail our segregation energies at interfaces. Against the only one, a loosely measured enthalpy at Al's interface with Al₂O₃, r²SCAN bound the guest too weakly, by 57% of the measured size.", "clean_interface": {"method": "r²SCAN", "surface_cells_of_wire_and_partner": [4, 3], "angle_between_their_shortest_lattice_vectors_deg": 30.0, "wire_strain_percent": 0, "partner_principal_strains_percent": [-0.6, -0.6], "wire_thickness_A": 14.0, "partner_thickness_A": 9.9, "wire_atoms_in_a_full_layer": 12, "wire_atoms_added_at_the_interface": 0, "wires_outer_layers": [{"atoms": 12, "spacing_from_the_partners_first_layer_A": 1.65}], "pairs_across_the_interface": {"Cu-N": {"shortest_A": 1.88, "within_2.44_A": {"pairs_per_nm2": 31.6, "mean_A": 2.1}}, "Cu-Ta": {"shortest_A": 2.92, "within_3.62_A": {"pairs_per_nm2": 40.6, "mean_A": 3.34}}}, "work_of_parting_one_layer_within_the_wire_J_m2": 3.32, "found_by": "learned potentials' searches over translations and the number of the wire's atoms, with the lowest forms relaxed in r²SCAN. The orientation and termination were chosen, and the interface was kept sharp."}, "in_the_perfect_crystal": [{"form": "in place of Cu", "r²SCAN": {"site_without_the_guest": {"neighbours": "12 Cu at a mean 2.53 Å", "Voronoi_volume_A3": 11.4}, "guest_to_neighbours_A": {"Cu": [2.53, 2.53, 2.53, 2.53, 2.53, 2.53, 2.53, 2.53, 2.53, 2.53, 2.53, 2.53]}, "guest_Voronoi_volume_A3": 11.4, "largest_move_of_the_host_A": 0.03, "guest_Bader_charge_e": -0.57}}], "at_the_interface": [{"form": "in place of Cu, 1.0 Å from the plane (the tightest site)", "such_places_per_nm2": 4.52, "r²SCAN": {"site_without_the_guest": {"neighbours": "1 N at a mean 1.88 Å and 9 Cu at a mean 2.50 Å", "Voronoi_volume_A3": 10.5}, "guest_to_neighbours_A": {"N": [1.72]}, "guest_Voronoi_volume_A3": 10.1, "largest_move_of_the_host_A": 0.08, "guest_Bader_charge_e": 0.32, "segregation_energy_eV": -0.45}}, {"form": "in place of Cu, 2.9 Å from the plane", "such_places_per_nm2": 13.55, "r²SCAN": {"site_without_the_guest": {"neighbours": "12 Cu at a mean 2.53 Å", "Voronoi_volume_A3": 11.4}, "guest_to_neighbours_A": {"Cu": [2.33, 2.46, 2.48, 2.48, 2.5, 2.51, 2.52, 2.55, 2.56, 2.56, 2.63, 2.68]}, "guest_Voronoi_volume_A3": 11.3, "largest_move_of_the_host_A": 0.1, "guest_Bader_charge_e": -0.55, "segregation_energy_eV": 0.03}}, {"form": "in place of Cu, 2.8 Å from the plane (the roomiest site)", "such_places_per_nm2": 4.52, "r²SCAN": {"site_without_the_guest": {"neighbours": "12 Cu at a mean 2.54 Å", "Voronoi_volume_A3": 11.5}, "guest_to_neighbours_A": {"Cu": [2.47, 2.47, 2.47, 2.5, 2.5, 2.5, 2.54, 2.55, 2.55, 2.62, 2.62, 2.63]}, "guest_Voronoi_volume_A3": 11.5, "largest_move_of_the_host_A": 0.03, "guest_Bader_charge_e": -0.54, "segregation_energy_eV": 0.21}}, {"form": "in place of Cu, 0.8 Å from the plane", "such_places_per_nm2": 13.55, "r²SCAN": {"site_without_the_guest": {"neighbours": "2 N at a mean 2.13 Å, 9 Cu at a mean 2.54 Å and 3 Ta at a mean 3.39 Å", "Voronoi_volume_A3": 10.9}, "guest_off_that_site_A": 0.79, "guest_to_neighbours_A": {"N": [1.72], "Cu": [2.31, 2.34, 2.35, 2.44, 2.46, 2.75, 2.76, 2.85]}, "guest_Voronoi_volume_A3": 10.7, "largest_move_of_the_host_A": 0.55, "guest_Bader_charge_e": 0.44, "segregation_energy_eV": 0.56}}], "lowest_form": {"segregation_energy_eV": {"r²SCAN": -0.45, "PBEsol": -0.49, "RPBE": -0.38}, "agreement": "The methods agree on the sign. In r²SCAN, PBEsol and RPBE the interface binds the guest. They span 0.11 eV, or 22% of the largest."}, "cohesion": {"method": "The cell is parted between its two materials by 13 Å of vacuum, with a dipole correction, and relaxed. The change in the work of separation is the guest's energy on the faces less that in its lowest form at the interface (Rice and Wang's measure), so a positive one strengthens it and a negative one embrittles it. This is ideal brittle parting, with no plasticity, and it matters only as far as the guest gathers there. r²SCAN relaxed 5 of the potential's forms on the faces. The two materials stay joined at the cell's second interface.", "lab_check": "This sort missed its lab check, of the sign of a guest's effect on adhesion. With the guest in the lowest form that counted on either face, r²SCAN (in some cases r²SCAN+rVV10) had the right sign in 12 of 13 cases where it lowers a measured adhesion, and in 6 of 11 where it raises one (3 of 11 before we found values on oxides' faces unsound, and stopped counting them). With the guest kept on the wire's face those were 9 of 13 and 9 of 11. Most of the measurements are loose, and a bare face can be far more reactive than a real one.", "doubts": ["Some of these results are doubtful; see the notes after them."], "with_the_guest_on_the_face_of_the_wire": {"form": "in place of Cu, in the outermost plane of the face of Cu", "r²SCAN": {"site_without_the_guest": {"neighbours": "9 Cu at a mean 2.52 Å"}, "guest_to_neighbours_A": {"Cu": [2.5, 2.5, 2.51, 2.51, 2.51, 2.51, 2.52, 2.52, 2.53]}, "largest_move_of_the_host_A": 0.03, "guest_Bader_charge_e": -0.61, "change_in_work_function_eV": -0.08, "segregation_energy_eV": -1.0}, "change_in_work_of_separation_eV_per_guest": {"r²SCAN": -0.56, "PBEsol": -0.4, "RPBE": -0.38}, "at_this_coverage": {"r²SCAN": {"J_m2": -0.14, "percent_of_the_clean_work": -5.7}}, "agreement": "The methods agree on the sign. In r²SCAN, PBEsol and RPBE it lowers the work of this parting, which isn't the easiest. They span 0.18 eV, or 32% of the largest."}, "with_the_guest_on_the_face_of_the_other_material": {"form": "added, 1.1 Å beyond the outermost plane of the face of TaN", "r²SCAN": {"guest_to_neighbours_A": {"N": [1.74, 1.74, 1.74]}, "largest_move_of_the_host_A": 0.26, "guest_Bader_charge_e": 2.23, "change_in_work_function_eV": -0.53, "segregation_energy_eV": -1.45}, "change_in_work_of_separation_eV_per_guest": {"r²SCAN": -1.0, "PBEsol": -0.92, "RPBE": -0.61}, "at_this_coverage": {"r²SCAN": {"J_m2": -0.24, "percent_of_the_clean_work": -10.1}}, "agreement": "The methods agree on the sign. In r²SCAN, PBEsol and RPBE it lowers the work of separation of the interface. They span 0.39 eV, or 39% of the largest."}, "notes_on_the_results": {"doubts": ["So its faces are metastable, and the value of a guest that disturbs them is unsure by up to about 1.1 eV."]}}, "structure": {"about": "The lowest form at the interface, relaxed in r²SCAN, in Å, from the guest outwards. The interface is normal to z.", "cell": [[7.585, 4.379, 0.0], [-7.585, 4.379, 0.0], [0.0, 0.0, 23.935]], "atoms": "P 0.00 0.00 0.00; N 0.00 0.00 1.72; Cu -1.24 -2.11 0.10; Cu -1.21 2.12 0.10; Cu 2.44 -0.02 0.10; Cu 0.02 -1.48 -1.96; Cu -1.29 0.72 -1.96; Cu 1.27 0.76 -1.96; Cu -2.59 0.00 0.11; Cu 1.30 -2.24 0.11; Cu 1.29 2.25 0.11; N 2.52 -1.46 1.69; N 0.00 2.92 1.69; N -2.53 -1.46 1.69; N 2.53 1.47 1.69; N 0.00 -2.92 1.68; N -2.54 1.46 1.68; Ta -0.85 1.47 2.95; Ta 1.70 0.00 2.95; Ta -0.85 -1.48 2.95; Cu -2.56 -1.48 -1.96; Cu 2.56 -1.48 -1.96; Cu 0.00 2.96 -1.96; Cu -1.26 -0.73 -4.02; Cu 1.27 -0.73 -4.02; Cu 0.00 1.46 -4.02; Cu -1.27 -3.62 -2.00; Cu -2.50 2.91 -2.00; Cu 3.77 0.72 -2.00; Cu 1.25 -3.65 -2.01; Cu -3.79 0.75 -2.01; Cu 2.54 2.91 -2.01; Cu 3.82 2.14 0.12; Cu 3.83 -2.14 0.12; N 0.00 0.00 4.42; Ta 1.68 2.91 2.94; Ta -3.36 0.00 2.94; Ta 1.68 -2.91 2.94; Cu 0.00 -2.91 -4.06; Cu -2.52 1.46 -4.06; Cu 2.52 1.46 -4.06; Cu -5.06 0.00 -0.08; Cu 5.06 0.00 -0.08; N 2.53 1.46 4.43; N 0.00 2.92 4.43; N 2.53 -1.46 4.43; N -2.53 1.46 4.43; N 0.00 -2.92 4.43; N -2.53 -1.46 4.43; Ta 4.21 -1.46 2.95; Ta 4.21 1.46 2.95; N 5.06 0.00 1.80; N -5.06 0.00 1.80; Cu 2.52 -2.92 -4.06; Cu -3.79 -0.73 -4.06; Cu 1.26 3.65 -4.06; Cu 3.79 -0.74 -4.06; Ta 1.68 0.00 5.85; Ta -0.84 1.46 5.85; Ta -0.84 -1.46 5.85; Cu 0.00 0.00 -6.11; Cu -1.27 -2.18 -6.11; Cu -1.26 2.19 -6.11; Cu 2.52 0.00 -6.11; Cu 1.26 -2.18 -6.11; Cu -2.52 0.00 -6.11; Cu 1.26 2.19 -6.11; Cu 5.05 1.46 -4.06; N -5.06 0.00 4.44; N 5.06 0.00 4.45; Ta 1.68 2.92 5.85; Ta 1.68 -2.92 5.85; Ta -3.37 0.00 5.85; N 0.00 0.00 7.27; Ta 6.74 0.00 2.95; Ta 4.21 1.46 5.86; Ta 4.21 -1.46 5.86; Cu 0.00 -4.37 -6.12; Cu 3.79 2.19 -6.12; Cu -3.79 2.19 -6.11; Cu 7.53 0.01 0.12; Cu 6.33 -0.72 -4.06; N 2.53 1.46 7.27; N 0.00 -2.92 7.27; N -2.53 1.46 7.27; N 0.00 2.92 7.27; N 2.53 -1.46 7.27; N -2.53 -1.46 7.27; Cu -5.06 0.00 -6.12; Cu 5.06 0.00 -6.12; Cu -1.27 0.73 -8.18; Cu -0.01 -1.47 -8.18; Cu 1.27 0.73 -8.18; Cu 2.53 -1.46 -8.16; Cu 0.00 2.92 -8.16; Cu -2.53 -1.46 -8.16; N 5.05 0.00 7.27; N -5.06 0.00 7.27; Ta 1.69 0.00 8.76; Ta -0.85 1.46 8.76; Ta -0.85 -1.47 8.76; Ta 6.74 0.00 5.86; Cu 3.78 0.73 -8.18; Cu 2.52 2.91 -8.18; Cu -2.53 2.91 -8.18; Cu 1.26 -3.64 -8.18; Cu -1.26 -3.65 -8.18; Cu -3.79 0.73 -8.18; Ta 1.68 2.91 8.76; Ta 1.68 -2.92 8.76; Ta -3.37 0.00 8.76; Ta 4.21 -1.47 8.76; Ta 4.21 1.46 8.76; N 0.00 0.00 9.91; Cu 1.27 -0.75 -10.23; Cu 0.01 1.47 -10.23; Cu -1.29 -0.73 -10.23; N 2.53 1.46 10.02; N -2.53 1.46 10.02; N 0.00 -2.92 10.02; N 0.00 2.92 10.03; N 2.53 -1.46 10.03; N -2.53 -1.46 10.03; Cu 2.52 1.46 -10.29; Cu -2.53 1.46 -10.29; Cu 0.00 -2.92 -10.29; Cu 3.77 -0.73 -10.23; Cu -1.26 3.63 -10.23; Cu -2.52 -2.91 -10.23; Cu 1.24 3.65 -10.23; Cu 2.54 -2.90 -10.23; Cu -3.79 -0.75 -10.23; Ta 6.75 0.00 8.76; N 5.06 0.00 9.91; N -5.06 0.00 9.91; Cu 0.00 0.00 11.79; Cu 2.47 0.00 11.58; Cu -1.24 2.14 11.58; Cu -1.24 -2.15 11.58; Cu 1.29 2.23 11.58; Cu 1.29 -2.24 11.58; Cu -2.58 0.00 11.58; Cu 3.82 2.14 11.58; Cu 3.82 -2.15 11.58; Cu 5.06 0.00 11.79; Cu -5.06 0.00 11.79; Cu 7.53 0.00 11.58"}, "run_times": ["relaxations with the learned potential PET-MAD, which propose the guest's sites, 3 runs (108 to 147 atoms): 177 to 501 s each on 16 vCPUs (AMD EPYC).", "r²SCAN relaxation, 13 runs (108 to 148 atoms): 95 to 1,386 s each on 8 vCPUs (AMD EPYC, Intel Xeon).", "r²SCAN single point, with a search for lower electronic states, in the DFT code, 2 runs (108 to 147 atoms): 36 to 69 s each on one H200.", "r²SCAN single point, with a search for lower electronic states, in the DFT code (108 atoms): 1,045 s on 16 vCPUs (AMD EPYC 9755).", "PBEsol stresses of the perfect crystal, for its lattice, in the DFT code (1 atoms): 4 s on 16 vCPUs (AMD EPYC).", "PBEsol single point, with a search for lower electronic states, in the DFT code (108 atoms): 512 s on 16 vCPUs (Intel Xeon).", "PBEsol single point, with a search for lower electronic states, in the DFT code, 3 runs (108 to 147 atoms): 22 to 58 s each on one H200.", "RPBE stresses of the perfect crystal, for its lattice, in the DFT code (1 atoms): 5 s on 16 vCPUs (AMD EPYC).", "RPBE single point, with a search for lower electronic states, in the DFT code (108 atoms): 506 s on 16 vCPUs (Intel Xeon).", "RPBE single point, with a search for lower electronic states, in the DFT code, 4 runs (108 to 148 atoms): 30 to 98 s each on one H100.", "r²SCAN single point, with a search for lower electronic states, in the DFT code, 8 runs (147 to 148 atoms): 60 to 184 s each on one H100.", "PBEsol single point, with a search for lower electronic states, in the DFT code, 3 runs (147 to 148 atoms): 32 to 66 s each on one H100.", "RPBE single point, with a search for lower electronic states, in the DFT code, 2 runs (147 atoms): 35 to 98 s each on one H200.", "r²SCAN relaxation, in which at least one calculation stopped for want of memory: 234 s on 8 vCPUs (AMD EPYC).", "r²SCAN relaxation (147 atoms): 21 s on one H200.", "r²SCAN relaxation, 2 runs (147 to 148 atoms): 576 to 1,169 s each on 16 vCPUs (Intel Xeon).", "r²SCAN relaxation, 4 runs (147 to 148 atoms): 16 to 25 s each on one H100."]}